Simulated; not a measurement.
{"formula": "Ca2MgIn6", "space_group": "P-3m1", "property": "orbital make-up of the electronic states", "method": {"name": "r²SCAN, with Löwdin's projections of the states", "program": "our DFT code", "known_error": "In our tests on 61 crystals, our DFT code and VASP agreed within 0.05 eV on a centre and 1 point on a share nine times in ten, but another choice of orbitals often changes a share by 10 to 60% of itself, and typically moves a centre by 0.1 eV, or by 0.3 for an early metal's d and 0.7 for a metal's p."}, "notes": ["Our DFT code projects the states on free atoms' orbitals, made orthogonal by Löwdin's method, and our own script averages over energy, so counts and shares are approximate.", "A shell's centre is the mean energy of the middle 80% of its filled states, over all its element's atoms, and its marks are the means around their 10% and 90% points. Its count includes its share of the bonds, so a formally empty shell has one too.", "Energies are from the Fermi level, and states are counted down to −17 eV. A shell may have gaps between its marks, so its centre is a mean and needn't be a level. Weight in a distant band can pull a mark far out, and the centre too.", "Densities of states are of both spins, and are converged to about 5%, except beside narrow peaks and in dips. Those at the Fermi level are averaged over about 0.1 eV, so beside a steep edge they take in its tail.", "The rest of the states lies in shells that aren't named, such as most elements' outer s, or in no orbital, as between the atoms. Most metals' empty p shells aren't projected on, so their neighbours' counts and shares take in part of that weight.", "The empty d shell of Ca is projected on for the shares, and not for the counts.", "The d shell of Ca is wide enough to take in part of the neighbours' states, so its weight at the Fermi level can be too high.", "These states are calculated without spin–orbit coupling, which would split In 5p."], "structure": {"cell": {"a": 6.496, "c": 6.505}, "sites": [["Ca", "2d", "1/3", "2/3", 0.1398], ["Mg", "1a", 0, 0, 0], ["In", "6i", 0.1774, 0.8226, 0.6732]], "relaxed_in": "r²SCAN", "starting_structure": "a calculated one from the Alexandria database"}, "values": {"filled_shells": {"In 5s": {"electrons_per_atom": 1.3, "centre_eV": -5.28, "lower_mark_eV": -8.4, "upper_mark_eV": -1.5}, "In 5p": {"electrons_per_atom": 2.4, "centre_eV": -2.71, "lower_mark_eV": -6.8, "upper_mark_eV": -0.5}}, "states_at_the_fermi_level_per_eV_per_atom": 0.35, "mean_states_per_eV_per_atom_in_ranges_from_the_fermi_level": {"−1.5 to 0 eV": 0.47, "−0.3 to 0 eV": 0.39, "0 to 0.3 eV": 0.35, "0 to 1.5 eV": 0.37}, "shares_at_the_fermi_level_percent": {"In 5p": 63, "Ca 3d": 21, "In 5s": 11, "the rest": 5}, "states_at_the_fermi_level_per_eV_per_atom_of_its_element": {"Ca 3d": 0.33, "In 5s": 0.058, "In 5p": 0.33}}, "ground_state": {"method": "r²SCAN", "program": "our DFT code", "energy_above_hull_meV_per_atom": 59, "magnetic_order": "none"}, "notes_on_the_results": {"notes": ["Within 1.5 eV of the Fermi level the density of states, per eV and atom and averaged over about 0.1 eV, is highest (0.58) at −0.55 eV. It stays above half of that from −2.43 to +0.53 eV, which reaches beyond those 1.5 eV. Within 1.5 eV of the Fermi level it is lowest (0.27) at +0.60 eV."]}, "run_times": {"this_property": ["Our DFT code, r²SCAN single point with density of states, 2 runs (9 atoms, 294 k-points, 1,440-point k-mesh for the density of states): 19 s each on 16 vCPUs (AMD EPYC).", "Of these, the runs added for the analysis of the shells (methods run: r²SCAN) used 5.1 vCPU-minutes.", "Of these, the runs added for the analysis of the Fermi level (methods run: r²SCAN) used 5.1 vCPU-minutes.", "A calculation may also rest on runs that weren't added for it."]}}